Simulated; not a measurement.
{"formula": "CeRu4P12", "space_group": "Im-3", "property": "relaxed structure and ground state", "method": {"name": "r²SCAN+D3", "program": "dft", "in_general": "The crystal is relaxed with density functional theory in a plane-wave PAW code, using r²SCAN+D3, with spin. That is r²SCAN, a meta-GGA functional, with the D3(BJ) correction for dispersion forces. DFT starts from a learned potential's guess (PET-MAD or PET-OMat) where that lies near the starting structure, and from the starting structure too where the guess goes far. A few collinear magnetic orders are tried wherever a moment survives, and the relaxation keeps the starting symmetry unless such an order lowers it. All this is at 0 K, for perfectly ordered crystals, without zero-point energy, spin–orbit coupling or a Hubbard U. D3 adds an attraction between pairs of atoms, whose strength goes by their elements and their numbers of neighbours. It is used with Becke–Johnson damping and without its three-body term. D4 has one, but its pair terms differ too, since they depend on charges and have other fitted numbers. In the binding between layers, chains or molecules, that difference outweighed the triples in about half of 38 crystals that we compared. For some elements the pairs' strength can change abruptly with the number of neighbours, which put steps of up to 75 meV per atom in the energies of their measured crystals as we scaled the cells. Such steps turned up with Cr, Mn, Fe, Co, Ni, Ge, Mo, Tc, Ru, Pd, In, Sn, W, Re, Tl and Pb, though seldom with some of them."}, "notes": ["r²SCAN leaves the 4f electron of trivalent Ce at the Fermi level, which can make an insulator a metal. A partly filled 4f shell has several states in r²SCAN, and a calculation can end in one that is up to 0.1 eV per atom above the lowest.", "The dispersion term of r²SCAN+D3 can change abruptly with an atom's number of neighbours. As we scaled measured crystals' cells, this put steps of up to 7 meV per atom in the energies of some with Ru. We didn't check this crystal or its elements' references for such a step. One could make its cell and energy wrong."], "caution": "Some of these results are doubtful; see the notes after them.", "structure": {"cell": {"a": 8.026}, "sites": [["Ce", "2a", 0, 0, 0], ["Ru", "8c", 0.25, 0.25, 0.25], ["P", "24g", 0, 0.1436, 0.3568]], "relaxed_in": "r²SCAN+D3", "starting_structure": "a calculated one from the Materials Project", "before_relaxation": {"space_group": "Im-3", "cell": {"a": 8.055}, "sites": [["Ce", "2a", 0, 0, 0], ["Ru", "8c", 0.25, 0.25, 0.25], ["P", "24g", 0, 0.1433, 0.3565]]}}, "values": {"volume_Å3_per_atom": 15.21, "density_g_per_cm3": 5.88, "formation_energy_eV_per_atom": -0.81, "band_gap_eV": 0.43, "least_direct_gap_eV": 0.51, "magnetic_order": "antiferromagnetic", "net_spin_moment_μB_per_formula_unit": 0.0, "largest_atomic_spin_moment_μB": 0.67}, "notes_on_the_results": {"notes": ["Relaxed CeRu₄P₁₂: space group Im-3, 17 atoms in the primitive cell, 15.21 Å³ per atom, 5.88 g/cm³", "Neighbours: Ce has 12 P at 3.09 Å and 8 Ru at 3.48 Å. Ru has 6 P at 2.34 Å and 2 Ce at 3.48 Å [RuP₆ octahedron, angles 82 to 98°]. P has 2 P at 2.30 and 2.31 Å, 2 Ru at 2.34 Å and 1 Ce at 3.09 Å.", "Formation energy: −0.810 eV per atom, from fcc Ce (space group Fm-3m), hcp Ru (space group P6_3/mmc) and black P (space group Cmce; measured enthalpies usually start from red P or else from white P, which lies higher).", "Magnetism: undecided, since the states that were compared may fill their orbitals differently. The results here are for the one that ends lowest, which is antiferromagnetic, with no net moment. Spins are opposed in all of the Ce–Ce pairs at 6.95 Å and in none at 8.03 Å. The spins form alternating (100) layers, 4.0 Å apart. The moments within atomic spheres, whose radii are about 0.4 of each atom's shortest bond and so grow with it, are Ce ±0.67 μB. With these spins parallel, the net moment is 0.21 μB per formula unit, which counts the spin outside the spheres too.", "This is the lowest state found from four collinear starts. On the structure relaxed from parallel spins, rougher runs with fewer k-points give the states these energies in meV per Ce, by the share of Ce–Ce pairs that are opposed: this order (all at 6.95 Å), −33; half at 6.95 Å, −13.4; parallel, 0; no moments, +19.2. With the full k-points, and relaxed only where that promised a gain, this state lies 36 meV per Ce below parallel spins. Relaxing this order promised next to no gain, so its structure is the one to which the parallel start relaxed. In the list, the state at 0 is a metal.", "In our runs on such 4f spins, the parallel order and the best opposed one mostly lie within a few meV, so a difference this large probably comes from another filling of the 4f orbitals. It isn't counted as a coupling of the spins, and the order is in doubt.", "Band gap (r²SCAN+D3): 0.43 eV, indirect. The least direct gap is 0.51 eV. That is in the zone of the magnetic cell, which is twice as large as the crystal's primitive cell and folds its bands."], "on_the_method": {"caveats": ["In our runs on such 4f spins, the parallel order and the best opposed one mostly lie within a few meV, so a difference this large probably comes from another filling of the 4f orbitals. It isn't counted as a coupling of the spins, and the order is in doubt."]}}, "run_times": {"this_calculation": ["r²SCAN+D3 single point, 6 runs (17 atoms): from 11 s (5×5×5 k-mesh, light settings) to 2.3 min (6×6×6 k-mesh, spin-polarised, light settings) on 4 vCPUs, summing to 7.3 min.", "r²SCAN+D3 single point, 4 runs (spin-polarised): from 27 s (34 atoms, 54 k-points, light settings) to 1.7 min (34 atoms, 108 k-points, light settings) on 16 vCPUs (AMD EPYC), summing to 4.7 min.", "r²SCAN+D3 relaxation (17 atoms, 6×6×6 k-mesh, spin-polarised, 5 steps): 3.1 min on 16 vCPUs (Intel Xeon).", "r²SCAN+D3 single point with band energies, 2 runs (34 atoms, 5×5×5 k-mesh, spin-polarised): 71 s (bands at 13 k-points) and 73 s (bands at 32 k-points) on 16 vCPUs (AMD EPYC).", "s-dftd3, D3 dispersion energies at several volumes (17 atoms): 1 s on 4 vCPUs (AMD EPYC).", "Together these used 3.2 vCPU-hours."]}}